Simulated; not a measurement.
{"formula": "K8Sb2Po", "space_group": "Immm", "property": "refractive index and optical absorption", "method": {"name": "r²SCAN with spin–orbit coupling, by independent particles, with the shift that would give HSE06's gap without the coupling, and without excitons, local fields or phonons", "program": "dft", "known_error": "In our tests it missed 15 measured gaps of compounds of Tl, Pb or Bi by 0.4 eV on average, mostly too low, and eight refractive indices were 4% too high."}, "notes": ["Each transition is smeared by 0.1 eV, which limits how well an onset is placed.", "The onsets share the error of HSE06's gap. In our tests on 150 semiconductors to which it gave 1 to 4 eV, HSE06 missed the measured gap by 0.3 eV on average, and was up to about 1 eV too narrow in ionic ones.", "The remaining notes are on the crystal's structure and ground state.", "Rough estimates, from structures that learned potentials relaxed, put some other structures of this formula higher, and DFT didn't calculate them.", "Nearly all the compounds of Po from which the hull is built are copies of like elements' compounds, so a missing competing phase is likelier than usual.", "Without spin–orbit coupling, a narrow gap in r²SCAN+rVV10 of a compound of Sb, Te, Hg or Tl can be too wide as well as too narrow."], "structure": {"cell": {"a": 5.871, "b": 8.445, "c": 17.678}, "sites": [["K", "4g", 0, 0.286, 0], ["K", "4i", 0, 0, 0.1777], ["K", "8l", 0, 0.2317, 0.3437], ["Sb", "4j", 0.5, 0, 0.3196], ["Po", "2b", 0, 0.5, 0.5]], "relaxed_in": "r²SCAN+rVV10", "starting_structure": "a guess, made by putting other elements into another crystal's structure, with its cell estimated from like compounds, by learned potentials and a fit to DFT's volumes"}, "values": {"refractive_index_at_long_wavelengths": 2.43, "electronic_permittivity": 5.9, "refractive_index_at_589_nm": 2.85, "refractive_index_at_589_nm_by_polarisation": {"along a": 2.83, "along b": 2.82, "along c": 2.9}, "birefringence_at_long_wavelengths": 0.039, "birefringence_at_589_nm": 0.085, "abbe_number": null, "onset_of_direct_absorption_at_1_per_μm_eV": 1.09, "onset_above_band_gap_eV": 0.17, "onset_of_direct_absorption_at_10_per_μm_eV": 2.07, "direct_absorption_at_589_nm_per_μm": 10, "efficiency_of_an_ideal_solar_cell_0.5_μm_thick_by_direct_absorption_percent": 25.7}, "ground_state": {"method": "r²SCAN+rVV10", "program": "dft", "energy_above_hull_meV_per_atom": 0, "magnetic_order": "none"}, "notes_on_the_results": {"notes": ["Every transition is moved up by 0.11 eV, which without the coupling would make the least direct gap 1.03 eV, as in HSE06. The coupling narrows r²SCAN's least direct gap by 0.07 eV, to 0.85 eV, which the shift makes 0.96 eV. It narrows r²SCAN's band gap by 0.09 eV, and the same change turns the 1.02 eV in HSE06 into 0.93 eV.", "Some polarisation reaches 1 per μm at 1.05 eV, and at 1.23 eV all of them do, a spread of 0.18 eV. By axis, it is first reached at 1.05 eV along a, 1.11 eV along b and 1.23 eV along c.", "Up to 8 eV, the mean ε₂, smoothed by 0.1 eV, has a peak of 7.9 at 3.6 eV.", "Light of 589 nm lies above the direct gap, so the index there is the real part of a complex one, which we haven't tested and which can change fast with the wavelength. The mean index doesn't rise from 656 nm to 486, where it is 2.81 and 2.77, so it has no Abbe number.", "Sunlight (AM1.5G) offers 51.9 mA/cm² above the band gap of 0.93 eV, of which a film 500 nm thick on a mirror, with no reflection at its front, absorbs 44.0. With only the radiative loss of a perfect absorber with that gap, a film's efficiency would be 25.7%.", "Without the coupling, by the same functional and shift, absorption would reach 1 per μm at 1.18 eV, which is 0.16 eV above its band gap of 1.02 eV; the spread between polarisations would be 0.26 eV; at 589 nm the absorption would be 9.6 per μm and the index 2.87; a film's efficiency would be 27.1%."]}, "run_times": {"this_property": ["r²SCAN single point, 2 runs (11 atoms): 16 s (24 k-points) and 41 s (120 k-points) on 4 vCPUs (Intel Xeon).", "r²SCAN single point with band energies (11 atoms, 48 k-points, bands at 78 k-points): 13 s on 16 vCPUs (Intel Xeon).", "r²SCAN single point with band energies (11 atoms, 48 k-points, bands at 15 k-points): 35 s on 4 vCPUs (Intel Xeon).", "HSE06 single point with band energies (11 atoms, 48 k-points, bands at 3 k-points): 33 s on 32 vCPUs (Intel Xeon).", "r²SCAN+SOC single point with band energies (11 atoms, 48 k-points, with a search for the band edges over many further k-points): 5.6 min on 16 vCPUs (Intel Xeon).", "r²SCAN+SOC single point with independent-particle optics (11 atoms, 135 k-points, 1,080-point k-mesh for the optics, 148 empty bands): 56 min on 16 vCPUs (Intel Xeon).", "r²SCAN single point with independent-particle optics (11 atoms, 135 k-points, 1,080-point k-mesh for the optics, 74 empty bands): 3.2 min on 16 vCPUs (Intel Xeon).", "r²SCAN single point with independent-particle optics (11 atoms, 72 k-points, 74 empty bands, k·p interpolation between the k-points): 12 min on 4 vCPUs (Intel Xeon).", "Together these used 19 vCPU-hours."]}}